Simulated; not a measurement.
{"formula": "Mn3Ta2O8", "space_group": "I4_1/a", "property": "relaxed structure and ground state", "method": {"name": "MS2", "program": "VASP 6.6.1", "in_general": "The crystal is relaxed with density functional theory in VASP, a plane-wave PAW code, using MS2, a meta-GGA functional, with spin. DFT starts from a learned potential's guess (PET-MAD or PET-OMat) where that lies near the starting structure, and from the starting structure too where the guess goes far. A few collinear magnetic orders are tried wherever a moment survives, and the relaxation keeps the starting symmetry unless such an order lowers it. All this is at 0 K, for perfectly ordered crystals, without zero-point energy, spin–orbit coupling, a Hubbard U or long-range dispersion forces. VASP gives the energies, forces and stresses, and our own optimiser moves the atoms and the cell, with the stress corrected for the finite cutoff. In our tests, runs on one structure settled in states up to 0.17 eV per atom apart, and volumes were up to 8% too small."}, "structure": {"origin_choice": 2, "cell": {"a": 11.22, "c": 9.775}, "sites": [["Mn", "4a", 0, 0.25, 0.125], ["Mn", "4b", 0, 0.25, 0.625], ["Mn", "16f", 0.1121, 0.0413, 0.411], ["Ta", "16f", 0.0742, 0.0536, 0.8697], ["O", "16f", 0.0379, 0.3965, 0.0215], ["O", "16f", 0.05, 0.3767, 0.4704], ["O", "16f", 0.0677, 0.4493, 0.7549], ["O", "16f", 0.1728, 0.4597, 0.2499]], "relaxed_in": "MS2", "starting_structure": "a measured one from the Crystallography Open Database", "before_relaxation": {"space_group": "I4_1/a", "origin_choice": 2, "cell": {"a": 11.213, "c": 9.772}, "sites": [["Mn", "4a", 0, 0.25, 0.125], ["Mn", "4b", 0, 0.25, 0.625], ["Mn", "16f", 0.1206, 0.0479, 0.4031], ["Ta", "16f", 0.0776, 0.0562, 0.8703], ["O", "16f", 0.0371, 0.3971, 0.0187], ["O", "16f", 0.0491, 0.379, 0.4598], ["O", "16f", 0.0589, 0.4478, 0.7507], ["O", "16f", 0.1828, 0.4632, 0.2421]]}}, "values": {"volume_Å3_per_atom": 11.83, "density_g_per_cm3": 7.07, "formation_energy_eV_per_atom": -2.287, "band_gap_eV": 1.96, "least_direct_gap_eV": 1.96, "magnetic_order": "antiferromagnetic", "net_spin_moment_μB_per_formula_unit": 0.0, "largest_atomic_spin_moment_μB": 4.15}, "measured": ["Measured at 100 K: a = 11.213 Å and c = 9.772 Å (Rickert et al., Inorganic Chemistry, 2015; COD 4343261). The relaxed volume is 0.2% larger. In the measured cell, the relaxed fractional coordinates put every atom within 0.15 Å of its measured place."], "notes_on_the_results": {"notes": ["Relaxed Mn₃Ta₂O₈: space group I4_1/a, 52 atoms in the primitive cell, 11.83 Å³ per atom, 7.07 g/cm³", "Neighbours: Mn1 has 4 O at 1.98 Å [MnO₄ tetrahedron, angles 105 to 118°]. Mn2 has 8 O (4 at 2.15 and 4 at 2.68 Å). Mn3 has 6 O at 1.99 to 2.65 Å [1 more O at 2.88 Å]. Ta has 6 O at 1.92 to 2.10 Å [TaO₆ octahedron, angles 75 to 107°]. O1 has 2 Mn at 1.98 and 2.65 Å and 2 Ta at 2.02 and 2.10 Å. O2 has 1 Ta at 1.96 Å and 3 Mn (1 at 2.12, 1 at 2.15 and 1 at 2.29 Å). O3 has 1 Ta at 1.95 Å and 3 Mn (1 at 1.99, 1 at 2.03 and 1 at 2.68 Å). O4 has 2 Ta at 1.92 and 2.00 Å (152° apart) and 1 Mn at 2.56 Å. The shortest Mn–Mn distance is 3.20 Å, Ta–Ta 3.27 Å and Mn–Ta 3.32 Å.", "Formation energy: −2.287 eV per atom, from antiferromagnetic distorted δ-Mn (space group I4/mmm, not its usual form), bcc Ta (space group Im-3m) and O₂ molecules.", "Magnetism: antiferromagnetic, with no net moment. Spins are opposed in all of the Mn3–Mn3 pairs at 3.20 Å and in all at 3.35 Å. The moments within atomic spheres, whose radii are about 0.4 of each atom's shortest bond and so grow with it, are Mn1 ±3.80, Mn2 ±4.15, Mn3 ±3.92, O1 ±0.04 μB. A doubled cell would be over our limit of 80 atoms, so spins that are one cell apart were parallel in every start.", "This is the lowest state found from eight collinear starts. On the structure relaxed from parallel spins, rougher runs with fewer k-points give the states these energies in meV per Mn, by the share of pairs that are opposed: this order (all of Mn3–Mn3 at 3.25 Å, all of Mn2–Mn3 at 3.40 Å and none of Mn1–Mn3 at 3.85 Å), −46; all of Mn3–Mn3 at 3.25 Å, all of Mn2–Mn3 at 3.40 Å and all of Mn1–Mn3 at 3.85 Å, −44; all of Mn3–Mn3 at 3.25 Å, none of Mn2–Mn3 at 3.40 Å and none of Mn1–Mn3 at 3.85 Å, −39; parallel, 0. With each relaxed and with the full k-points, this state lies 48 meV per Mn below parallel spins. The list leaves out further states, from −38 up.", "Band gap (MS2): 1.96 eV, direct, at Γ. The valence bands are as high at the zone-boundary point k = (0.5, 0.5, 0.5), to within 0.01 eV. Here k is in the reciprocal axes of the conventional cell."]}, "run_times": {"this_calculation": ["The learned potential PET-OMat, first guess at the structure, which DFT may not use (52 atoms): 11 s on 4 vCPUs (Intel Xeon).", "VASP, MS2 single point, 11 runs (52 atoms, spin-polarised): from 14 min to 87 min (both of those: 2×2×2 k-mesh, light settings) on 16 vCPUs, summing to 6.9 h.", "The learned potential PET-OMat, finite-difference Hessian to precondition DFT's relaxation, 2 runs (52 atoms): 12 to 28 s each on 4 vCPUs.", "VASP, MS2 relaxation, 2 runs (52 atoms, 2×2×2 k-mesh, spin-polarised): 96 min (4 steps) and 2.8 h (6 steps) on 32 vCPUs.", "VASP, MS2 single point with band energies (52 atoms, 32 k-points, bands at 55 k-points, spin-polarised): 96 min on 32 vCPUs (AMD EPYC).", "Together these used 302 vCPU-hours."]}}